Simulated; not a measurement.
{"formula": "BaTa2As2", "space_group": "I4/mmm", "property": "plasma frequency and Fermi velocity", "method": {"name": "r²SCAN", "program": "The DFT code and BoltzTraP2 26.3.1", "known_error": "In our tests on 28 metals, its plasma frequencies missed the measured ones by 13% in the median and were mostly too high, most of all in the magnets Fe and FeSn, at 1.7 and 2.6 times the measured."}, "notes": ["BoltzTraP2 interpolated the bands from 161 irreducible k-points. The sums over the Fermi surface are at 300 K, without spin–orbit coupling. The plasma frequency is Drude's, unscreened. All electrons are taken to have one mean free path λ, which isn't calculated. Correlations that make electrons heavier are left out."], "values": {"plasma_frequency_eV": 3.71, "rms_fermi_velocity_1e5_m_per_s": 5.39, "resistivity_times_mean_free_path_1e-16_ohm_m2": 20.7, "lowest_plasma_frequency_eV": 2.35, "highest_plasma_frequency_eV": 4.23, "resistivity_times_mean_free_path_along_best_axis_1e-16_ohm_m2": 17.0, "resistivity_times_mean_free_path_along_worst_axis_1e-16_ohm_m2": 36.6}, "structure": {"cell": {"a": 4.033, "c": 14.371}, "sites": [["Ba", "2a", 0, 0, 0], ["Ta", "4d", 0, 0.5, 0.25], ["As", "4e", 0, 0, 0.3707]], "relaxed_in": "r²SCAN", "starting_structure": "a calculated one from the Alexandria database"}, "ground_state": {"method": "r²SCAN", "program": "dft", "energy_above_hull_meV_per_atom": 45, "magnetic_order": "none"}, "notes_on_the_results": {"notes": ["The plasma frequency is 4.23 eV in the ab plane and 2.35 along c, with a root mean square of 3.71. On their own k-mesh, these sums have 0.42 states per eV and atom at the Fermi level.", "The resistivity times λ is 17.0 × 10⁻¹⁶ Ω m² in the ab plane and 36.6 along c, with a harmonic mean of 20.7."]}, "run_times": {"this_property": ["r²SCAN single point with band energies, 3 runs (5 atoms, 400 k-points): from 13 s (bands at 87 k-points) to 20 s (bands at 320 k-points) on 4 vCPUs (AMD EPYC), summing to 50 s.", "BoltzTraP2, band interpolation and Boltzmann transport, 2 runs (5 atoms, 4 bands): 4 s (87 irreducible k-points) and 4 s (161 irreducible k-points) on 4 vCPUs (Intel Xeon).", "Together these used 3.9 vCPU-minutes."]}}